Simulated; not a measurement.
{"formula": "CuAu6Zn5", "space_group": "Cmmm", "property": "electric field gradients and quadrupole couplings", "method": {"name": "r²SCAN", "program": "dft", "known_error": "These runs use's own PAW data, which differ from the ground state's."}, "notes": ["The gradients are for atoms at rest. Vzz is the tensor's principal value of largest size. A coupling is the size of eQVzz/h, for the isotope's tabulated quadrupole moment Q (Stone, IAEA, INDC(NDS)-0833, 2021). A site's number counts its element's sites in the structure's order.", "Spin–orbit coupling is left out, which can move the gradients at and beside Au. In our tests it moved some heavy elements' by next to nothing, and Bi's in Bi₂Se₃ by over half."], "caution": "Some of these results are doubtful; see the notes after them.", "structure": {"cell": {"a": 4.428, "b": 13.31, "c": 6.274}, "sites": [["Cu", "2a", 0, 0, 0], ["Au", "4l", 0, 0.5, 0.2517], ["Au", "8n", 0, 0.1661, 0.2473], ["Zn", "2d", 0, 0, 0.5], ["Zn", "4i", 0, 0.3365, 0], ["Zn", "4j", 0, 0.3316, 0.5]], "relaxed_in": "r²SCAN", "starting_structure": "a calculated one from the Alexandria database"}, "values": {"sites": {"Cu": {"Vzz_1e21_V_per_m2": null}, "Au1": {"Vzz_1e21_V_per_m2": 2.86, "asymmetry": 0.98, "isotope": "197Au", "quadrupole_coupling_size_MHz": 37.8, "highest_NQR_line_MHz": 21.7}, "Au2": {"Vzz_1e21_V_per_m2": -3.43, "asymmetry": 0.13, "Vzz_axis": "along its bonds to Cu and Zn", "isotope": "197Au", "quadrupole_coupling_size_MHz": 45.4, "highest_NQR_line_MHz": 22.8}, "Zn1": {"Vzz_1e21_V_per_m2": 0.73, "asymmetry": 0.97, "isotope": "67Zn", "quadrupole_coupling_size_MHz": 2.17, "highest_NQR_line_MHz": 0.576}, "Zn2": {"Vzz_1e21_V_per_m2": -0.45, "asymmetry": 0.36, "isotope": "67Zn", "quadrupole_coupling_size_MHz": 1.33, "highest_NQR_line_MHz": 0.39}, "Zn3": {"Vzz_1e21_V_per_m2": null}}}, "ground_state": {"method": "r²SCAN", "program": "dft", "energy_above_hull_meV_per_atom": 5, "magnetic_order": "none"}, "notes_on_the_results": {"notes": ["In 10²¹ V/m², Vzz comes out as +0.25 (asymmetry 0.65) at Cu and +0.12 (asymmetry 0.88) at Zn3. That isn't given as a value, since it changes much with the k-points.", "At Au1, a coarser mesh of k-points changes the gradient by 7%.", "At Au2, a coarser mesh of k-points changes the gradient by 14%.", "By Löwdin's projections in the DFT code, Au1's d orbitals hold 9.79 electrons, and dxy + dx²−y² − (dxz + dyz)/2 − dz² is 0.00, with z along the axis of Vzz; Au2's d orbitals hold 9.79 electrons, and dxy + dx²−y² − (dxz + dyz)/2 − dz² is 0.00, with z along the axis of Vzz. These counts move charge from anions to cations, so they compare only between sites with like neighbours, and to about 0.03 electron. A positive imbalance makes Vzz more positive, but uneven p orbitals, which aren't counted, often outweigh it.", "The gradient at Au1 and Au2 is less sure than the known error says. Those of linear gold(I) were 11 to 38% too small, and those of square-planar gold(III) up to 1.9 mm/s off, most of all where the measured one is near zero.", "At Zn1 and Zn2, a coarser mesh of k-points may change the gradient by up to a quarter, or by 0.04 × 10²¹ V/m² where it is small.", "Where the asymmetry is near 1, Vzz's sign and axis say little."]}, "run_times": {"this_property": ["r²SCAN single point with electric field gradients (12 atoms, 1,050 k-points): 55 s on 4 vCPUs (Intel Xeon).", "r²SCAN single point with electric field gradients on a coarser k-mesh as a check (12 atoms, 480 k-points): 28 s on 4 vCPUs (Intel Xeon).", "r²SCAN single point (12 atoms, 480 k-points): 60 s on 4 vCPUs (AMD EPYC).", "Together these used 9.5 vCPU-minutes."]}}